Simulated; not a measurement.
{"formula": "Cu2InAlSe4", "space_group": "I-4", "property": "effective masses", "method": {"name": "r²SCAN without spin–orbit coupling or phonons, as the bare bands' conductivity masses, averaged over each edge's carriers at 300 K", "program": "The DFT code and BoltzTraP2 26.3.1"}, "notes": ["A carrier's mass is the harmonic mean over directions.", "The distance to the next band is the least at one k-point, among the states within 0.1 eV of the edge.", "Spin–orbit coupling on its heavy atoms can change the masses markedly.", "The remaining notes are on the crystal's structure and ground state.", "r²SCAN puts Cu's and Ag's filled d levels too high, so such a compound's gap is typically 0.6 to 1.1 eV too narrow, and can close."], "caution": "Some of these results are doubtful; see the notes after them.", "values": {"electron_mass_mₑ": 0.12, "electron_masses_by_direction_mₑ": {"in the ab plane": 0.11, "along c": 0.13}, "electron_density_of_states_mass_mₑ": 0.11, "effective_density_of_conduction_states_at_300_K_per_cm3": 9e+17, "conduction_bottom_at": "Γ", "distance_to_the_next_conduction_band_eV": 1.49, "hole_mass_mₑ": 1.0, "hole_masses_by_direction_mₑ": {"in the ab plane": 1.1, "along c": 0.96}, "hole_density_of_states_mass_mₑ": 2.3, "effective_density_of_valence_states_at_300_K_per_cm3": 9e+19, "valence_top_at": "Γ", "distance_to_the_next_valence_band_eV": 0.0}, "structure": {"cell": {"a": 5.697, "c": 11.362}, "sites": [["Cu", "2a", 0, 0, 0], ["Cu", "2c", 0, 0.5, 0.25], ["In", "2b", 0, 0, 0.5], ["Al", "2d", 0, 0.5, 0.75], ["Se", "8g", 0.2337, 0.2369, 0.8681]], "relaxed_in": "r²SCAN", "starting_structure": "a calculated one from the Materials Project"}, "ground_state": {"method": "r²SCAN", "program": "dft", "energy_above_hull_meV_per_atom": 4, "magnetic_order": "none"}, "notes_on_the_results": {"notes": ["The gap of these bands, 0.69 eV, is well under HSE06's with spin–orbit coupling, 1.44, so a light band's mass is probably too light."], "on_the_method": {"known_error": "These bands' gap is far from HSE06's, which our tests don't cover, and a light band's mass can then be off by a factor of two or more."}}, "run_times": {"this_property": ["r²SCAN single point with band energies (8 atoms, 128 k-points, bands at 48 k-points): 30 s on 4 vCPUs (Intel Xeon).", "r²SCAN single point with band energies, 5 runs (8 atoms, 128 k-points): from 9 s (bands at 155 k-points) to 16 s (bands at 320 k-points) on 16 vCPUs (AMD EPYC), summing to 66 s.", "BoltzTraP2, band interpolation and Boltzmann transport (8 atoms, 4 bands, 714 irreducible k-points): 21 s on 4 vCPUs (Intel Xeon).", "Together these used 21 vCPU-minutes."]}}